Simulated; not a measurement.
{"formula": "K2PtSe2", "space_group": "Immm", "property": "band gap", "method": {"name": "HSE06, without phonons or spin–orbit coupling, but for the values that name the coupling", "program": "dft", "known_error": "In our tests on nine compounds of Pd, Pt or Ir without moments, none an oxide, fluoride or chloride, HSE06 missed the measured gap by 0.3 eV on average, either way."}, "notes": ["HSE06's band edges were sought on its k-mesh, at points where the ground state's bands lie at or near their edges, and where its own levels pointed to a narrower gap. So a place that symmetry doesn't fix is usually taken from those bands, and is only rough.", "The change that spin–orbit coupling makes to the gap is from HSE06 made self-consistent with it.", "Coordinates of k are in the reciprocal axes of the conventional cell."], "caution": "The crystal's structure or ground state is in some doubt; see the notes after the results.", "structure": {"cell": {"a": 3.749, "b": 7.329, "c": 9.604}, "sites": [["K", "4i", 0, 0, 0.3007], ["Pt", "2b", 0, 0.5, 0.5], ["Se", "4g", 0, 0.2229, 0]], "relaxed_in": "r²SCAN+rVV10", "starting_structure": "a calculated one from the Materials Project"}, "values": {"band_gap_eV": 2.0, "gap_type": "indirect", "valence_top_at": "zone-boundary point k = (0, 0, 1)", "conduction_bottom_at": "near k = (0.26, 0.5, 0.01)", "least_direct_gap_eV": 2.63, "least_direct_gap_at": "near k = (0.23, 0.5, 0.01)", "band_gap_with_spin_orbit_eV": 2.0, "least_direct_gap_with_spin_orbit_eV": 2.52}, "ground_state": {"method": "r²SCAN+rVV10", "program": "dft", "energy_above_hull_meV_per_atom": 0, "band_gap_eV": 1.2, "band_gap_with_spin_orbit_eV": 1.18, "magnetic_order": "none"}, "notes_on_the_results": {"notes": ["The remaining notes are on the crystal's structure and ground state.", "Learned potentials relaxed some other structures of this formula and put them higher, and DFT didn't calculate them, so one may still be lower."]}, "run_times": {"this_property": ["HSE06 single point with band energies, 2 runs (5 atoms): 8 s (45 k-points, bands at 3 k-points) and 14 s (135 k-points, bands at 10 k-points) on 16 vCPUs (AMD EPYC).", "HSE06+SOC single point with band energies (5 atoms, 45 k-points, bands at 3 k-points): 37 s on 16 vCPUs (AMD EPYC).", "Together these used 16 vCPU-minutes."]}}